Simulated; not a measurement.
{"formula": "Sr2CaAlGe2", "space_group": "Ibam", "property": "magnetic ground state among collinear orders", "method": {"name": "r²SCAN", "program": "dft", "known_error": "On metals with no moment on V to Ni or in an f shell in our tests, it told rightly whether a magnet has a net moment or is an antiferromagnet in 4 of 7, gave moments to 7 of 18 that have no magnetic order, and made weak magnets' moments several times too large. Its competing phases and elements may have used any of our builds. Put on one zero, their energies agreed within 0.13 meV per atom in nine of ten, but about one magnetic run in fifty ended in another state."}, "notes": ["The moments are spins alone, and a site's is that within a sphere whose radius is about 0.4 of its atom's shortest bond.", "The polarisation is averaged over about 0.1 eV."], "caution": "Some of these results are doubtful; see the notes after them.", "structure": {"cell": {"a": 7.535, "b": 13.826, "c": 6.696}, "sites": [["Sr", "8j", 0.1745, 0.3179, 0], ["Ca", "4a", 0, 0, 0.25], ["Al", "4b", 0.5, 0, 0.25], ["Ge", "8j", 0.2118, 0.5926, 0]], "relaxed_in": "r²SCAN", "starting_structure": "a calculated one from the Alexandria database"}, "values": {"magnetic_order": "ferromagnetic", "kind_of_order_is_decided_in_this_method": false, "net_moment_μB_per_formula_unit": 0.8, "magnetisation_T": 0.053, "site_moments_μB": {"Sr": 0.06, "Ca": 0.05, "Al": 0.04}, "spin_polarisation_at_fermi_level_percent": 28, "list_of_orders": [{"order": "parallel spins", "energy_meV_per_magnetic_atom": 0}, {"order": "no moments", "energy_meV_per_magnetic_atom": 5.6}]}, "ground_state": {"method": "r²SCAN", "program": "dft", "energy_above_hull_meV_per_atom": 117}, "notes_on_the_results": {"notes": ["By their coarse meshes of k-points, the list's energies can be several meV off.", "The magnetic order is undecided, since a rougher run with opposed spins, which are slight within the atomic spheres, ended near or below parallel spins and wasn't followed up. The values are for the lowest of the other states. DFT often gives a metal weak moments that the real one lacks, so this one's may not be real.", "No state is clearly lower than this one, of those found from seven collinear starts. The list's distances and energies, per Sr or Ca or Al atom, are from rougher runs with fewer k-points, on the structure relaxed from parallel spins. With the two compared states relaxed and with the full k-points, the best other state lies 6.0 meV per Sr or Ca or Al atom higher. Most of the moment lies outside the spheres of the atoms that count as magnetic, so these energies aren't couplings between those atoms' spins. One rougher run, whose opposed spins are slight within the atomic spheres, ended 1.3 meV per Sr or Ca or Al atom above parallel spins, and isn't counted among the other states. So parallel spins may lead by less or not at all."]}}